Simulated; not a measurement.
{"formula": "FeSbSe", "space_group": "P2_1/c", "property": "electronic permittivity and Born charges", "method": {"name": "HSE06 perturbation theory, with the ions held, on the structure from r²SCAN", "program": "dft", "known_error": "In our tests of HSE06 on 19 crystals without moments, the electronic permittivity was typically 2% from the measured one, and at worst 35% too low."}, "notes": ["The indices and the reflectance, at normal incidence, hold well below the gap and above the vibrations, and the polarisability is by Clausius and Mossotti's relation. A single permittivity is a mean over directions, and the single index and the reflectance follow from the mean electronic permittivity. The principal indices are listed lowest first, and the birefringence is their spread.", "Tensors have x along a and y in the plane of a and b, and a Born tensor is that of the atom at its site's listed position, with a row for each direction of the field.", "The structure's stability wasn't tested in HSE06.", "The values leave out spin–orbit coupling."], "caution": "Some of these results are doubtful; see the notes after them.", "values": {"electronic_permittivity": 20.3, "refractive_index": 4.5, "principal_refractive_indices": [4.213, 4.467, 4.805], "birefringence": 0.593, "reflectance_below_the_gap": 0.405, "electronic_polarisability_Å3_per_formula_unit": 11.1, "electronic_permittivity_tensor": [[20.4, 0, 1.1], [0, 17.7, 0], [1.1, 0, 22.7]], "born_charges_e": [{"site": "Fe", "mean": -5.3, "tensor": [[-5.38, -0.34, -0.83], [0.03, -3.97, 0.46], [-0.83, 0.25, -6.56]]}, {"site": "Sb", "mean": 3.29, "tensor": [[3.34, 0.31, 0.28], [0.12, 2.72, -0.41], [-0.33, 0.1, 3.82]]}, {"site": "Se", "mean": 2.01, "tensor": [[2.04, 0.41, 0.56], [-0.09, 1.26, -0.52], [1.16, -0.23, 2.74]]}]}, "structure": {"cell": {"a": 6.205, "b": 6.099, "c": 6.211, "beta": 113.35}, "sites": [["Fe", "4e", 0.2096, 0.0089, 0.202], ["Sb", "4e", 0.3569, 0.638, 0.1248], ["Se", "4e", 0.1461, 0.1376, 0.8278]], "relaxed_in": "r²SCAN", "starting_structure": "a calculated one from the Materials Project"}, "ground_state": {"method": "r²SCAN", "program": "dft", "energy_above_hull_meV_per_atom": 137, "magnetic_order": "none"}, "notes_on_the_results": {"notes": ["Where the gap without exact exchange is narrow or closed, as it is here, HSE06's electronic permittivity can be far off.", "The remaining notes are on the crystal's structure and ground state.", "Without spin–orbit coupling, a narrow gap in r²SCAN of a compound of Sb, Te, Hg or Tl can be too wide as well as too narrow."]}, "run_times": {"this_property": ["HSE06 single point (12 atoms, 40 k-points): 27 s on 16 vCPUs (AMD EPYC).", "HSE06 DFPT permittivity and Born charges with their ground state (12 atoms, 40 k-points, further k-points of its own for the field's response): 3.5 min on 16 vCPUs (AMD EPYC).", "Together these used 63 vCPU-minutes."]}}